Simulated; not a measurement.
{"formula": "SrCoHf2N4", "space_group": "Cmcm", "property": "band gap", "method": {"name": "HSE06, without phonons or spin–orbit coupling, but for the values that name the coupling", "program": "dft", "known_error": "In our tests on 44 magnetic insulators of 3d metals, HSE06 missed the measured gap, mostly an edge of absorption, by 0.7 eV on average, and was usually too wide."}, "notes": ["Whether the gap is direct is judged in the zone of the magnetic cell, which is twice as large as the crystal's primitive cell and folds its bands.", "HSE06 can open a false gap in a magnetic chalcogenide, pnictide or intermetallic compound of V, Cr, Fe, Co or Ni that is really a metal, or make a real gap far too wide: in one of our tests three times the measured one.", "That is with the moments along c, and is only an estimate, since a magnet's band edges may be other states in the two methods.", "The remaining notes are on the crystal's structure and ground state.", "r²SCAN can choose the wrong magnetic order, or give one to a crystal that really has none."], "caution": "The crystal's structure or ground state is in some doubt; see the notes after the results.", "structure": {"cell": {"a": 3.269, "b": 11.086, "c": 11.231}, "sites": [["Sr", "4c", 0, 0.1021, 0.25], ["Co", "4c", 0, 0.8352, 0.25], ["Hf", "8f", 0, 0.3658, 0.0509], ["N", "4a", 0, 0, 0], ["N", "4c", 0, 0.4261, 0.25], ["N", "8f", 0, 0.2591, 0.6053]], "relaxed_in": "r²SCAN", "starting_structure": "a calculated one from the Alexandria database"}, "values": {"band_gap_eV": 1.12, "gap_type": "indirect", "least_direct_gap_eV": 1.41, "band_gap_with_spin_orbit_eV": 1.12}, "ground_state": {"method": "r²SCAN", "program": "dft", "energy_above_hull_meV_per_atom": 0, "band_gap_eV": 0.5, "band_gap_with_spin_orbit_eV": 0.5, "magnetic_order": "antiferromagnetic"}, "notes_on_the_results": {"notes": ["Spin–orbit coupling doesn't change the gap in r²SCAN on this structure, and so is taken not to change HSE06's.", "The remaining notes are on the crystal's structure and ground state.", "In its magnetic order, a distortion strains the crystal by up to 0.2% and shifts atoms by up to 0.02 Å, which is averaged out in the structure that is given."]}, "run_times": {"this_property": ["HSE06 single point with band energies (32 atoms, 18 k-points, bands at 10 k-points, spin-polarised): 69 s on 32 vCPUs (AMD EPYC)."]}}